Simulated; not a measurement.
{"formula": "Be2Sn2AsP3", "space_group": "C2", "property": "Seebeck coefficient against doping and temperature", "of": {"carriers": "holes"}, "method": {"name": "Boltzmann equation at a constant relaxation time, on HSE06's bands with spin–orbit coupling, as our own script fitted them to its levels and r²SCAN's", "program": "The DFT code and BoltzTraP2 26.3.1"}, "notes": ["BoltzTraP2 interpolated the bands from 511 k-points that symmetry leaves distinct, and misses further points near the edges by about 4 meV.", "Each mass is that of one parabolic band with as many holes and the same conductivity or Seebeck coefficient.", "The values without an axis are for grains of all orientations side by side. In so low a symmetry the axes are the conductivity's principal ones, which are found anew at each doping and temperature.", "While one sign of carrier conducts, the coefficient depends on how the relaxation time changes with energy, and not on its length. The second set of values has scattering in proportion to the density of states, which in doped crystals missed measurements by more, nearly always falling short, and sometimes had the wrong sign.", "Doping only moves the Fermi level in the static crystal's bands, which is crude at 10²¹ per cm³. Phonon drag and polarons are left out, and whether the crystal can be so doped or so heated isn't calculated."], "caution": "Some of these results are doubtful; see the notes after them.", "structure": {"cell": {"a": 12.241, "b": 5.459, "c": 5.459, "beta": 116.31}, "sites": [["Be", "4c", 0.1285, 0, 0.3872], ["Sn", "4c", 0.1259, 0.5118, 0.872], ["As", "2a", 0, 0.2001, 0], ["P", "2b", 0, 0.8081, 0.5], ["P", "4c", 0.2499, 0.2562, 0.7005]], "relaxed_in": "r²SCAN", "starting_structure": "a calculated one from the Open Quantum Materials Database"}, "values": {"net_doping_per_cm3": [1e+18, 1e+19, 1e+20, 1e+21], "seebeck_coefficient_microvolt_per_K": {"300 K": [380, 203, 97, 38], "600 K": [525, 334, 175, 72], "900 K": [612, 416, 237, 103]}, "seebeck_coefficient_with_scattering_by_density_of_states_microvolt_per_K": {"300 K": [291, 117, 35, 18], "600 K": [410, 220, 83, 34], "900 K": [491, 297, 133, 51]}, "seebeck_coefficient_by_axis_microvolt_per_K": {"best conducting": {"300 K": [371, 193, 87, 34], "600 K": [508, 316, 161, 66], "900 K": [593, 397, 221, 95]}, "second": {"300 K": [392, 215, 102, 37], "600 K": [536, 343, 179, 72], "900 K": [617, 421, 239, 102]}, "third": {"300 K": [394, 221, 116, 45], "600 K": [561, 369, 206, 84], "900 K": [651, 455, 270, 118]}}, "conductivity_over_relaxation_time_1e18_per_ohm_m_s": {"300 K": [0.087, 0.82, 6.8, 58], "600 K": [0.073, 0.72, 6.6, 58], "900 K": [0.066, 0.66, 6.3, 57]}, "conductivity_over_relaxation_time_by_axis_1e18_per_ohm_m_s": {"best conducting": {"300 K": [0.15, 1.4, 10, 71], "600 K": [0.11, 1.1, 9.5, 70], "900 K": [0.096, 0.95, 8.7, 68]}, "second": {"300 K": [0.076, 0.73, 6.9, 59], "600 K": [0.07, 0.7, 6.7, 59], "900 K": [0.066, 0.66, 6.5, 58]}, "third": {"300 K": [0.033, 0.32, 3.3, 45], "600 K": [0.034, 0.34, 3.6, 45], "900 K": [0.037, 0.37, 3.8, 45]}}, "undoped_seebeck_coefficient_microvolt_per_K": {"900 K": 18}, "undoped_seebeck_coefficient_with_scattering_by_density_of_states_microvolt_per_K": {"900 K": 249}, "undoped_seebeck_coefficient_by_axis_microvolt_per_K": {"best conducting": {"900 K": 20}, "second": {"900 K": -155}, "third": {"900 K": 430}}, "undoped_conductivity_over_relaxation_time_1e18_per_ohm_m_s": {"900 K": 0.00098}, "undoped_conductivity_over_relaxation_time_by_axis_1e18_per_ohm_m_s": {"best conducting": {"900 K": 0.0013}, "second": {"900 K": 0.0012}, "third": {"900 K": 0.00048}}, "undoped_carriers_of_each_sign_per_cm3": {"900 K": 7600000000000000.0}, "fermi_level_below_the_valence_band_top_eV": {"300 K": [-0.04, 0.03, 0.14, 0.41], "600 K": [-0.16, -0.04, 0.11, 0.4], "900 K": [-0.31, -0.13, 0.07, 0.38]}, "conductivity_mass_in_electron_masses": {"300 K": [0.32, 0.34, 0.41, 0.48], "600 K": [0.39, 0.39, 0.43, 0.49], "900 K": [0.42, 0.43, 0.44, 0.49]}, "seebeck_mass_in_electron_masses": {"300 K": [0.41, 0.46, 0.74, 1.3], "600 K": [0.64, 0.66, 0.83, 1.2], "900 K": [0.83, 0.85, 0.94, 1.2]}, "highest_power_factor_over_relaxation_time_1e10_W_per_m_K2_s": {"300 K": 8.4, "600 K": 30, "900 K": 61}, "doping_at_that_power_factor_per_cm3": {"300 K": 8e+20, "600 K": 9e+20, "900 K": 1e+21}, "seebeck_coefficient_at_that_power_factor_microvolt_per_K": {"300 K": 42, "600 K": 77, "900 K": 103}, "with_a_coefficient_of_at_least_100_microvolt_per_K": {"highest_power_factor_over_relaxation_time_1e10_W_per_m_K2_s": {"300 K": 6.2, "600 K": 29}, "doping_at_that_power_factor_per_cm3": {"300 K": 9e+19, "600 K": 5e+20}, "seebeck_coefficient_at_that_power_factor_microvolt_per_K": {"300 K": 101, "600 K": 101}}, "gap_of_these_bands_eV": 1.44}, "ground_state": {"method": "r²SCAN", "program": "dft", "energy_above_hull_meV_per_atom": 6, "magnetic_order": "none"}, "notes_on_the_results": {"notes": ["The bands are r²SCAN's, corrected by a fit to HSE06's own levels at 78 k-points. Near the edges the fit misses a point that is left out of it by about 8 meV, on average.", "The bands have a gap of 1.44 eV, against a gap of 1.04 eV in r²SCAN with spin–orbit coupling.", "Within 0.3 eV of their top, the valence bands have maxima at Γ (one valley) and at Γ (one valley, 0.13 eV lower). Near the conduction band's bottom the fit misses one of HSE06's own levels by 36 meV.", "The undoped values hang on the gap, and the coefficient above all on the assumption that electrons and holes have the same relaxation time. At 900 K they hold only for a perfect crystal, since a real one's defects can outnumber so few carriers. At 300 and 600 K the gap is too wide for the sums to give them.", "The highest power factor is sought among the dopings of 10¹⁷ to 10²¹ per cm³ that give the coefficient the carriers' own sign, and leave the Fermi level within 0.5 eV of the gap. At 900 K it is still rising at one of those limits. At 300 and 600 K its coefficient is under 100 μV/K in size, so the carriers' own conduction of heat would leave a poor thermoelectric.", "The remaining notes are on the crystal's structure and ground state.", "At its size, the gap in r²SCAN is typically 20 to 40% too narrow, by our tests, and can be under half the real one."], "on_the_method": {"known_error": "In our only tests with gaps over 1 eV in r²SCAN, on three oxides and TiCoSb, whose gaps reach 2.2 eV, it fell short of all 14 measured coefficients, typically by a third."}}, "run_times": {"this_property": ["r²SCAN+SOC single point with band energies, 8 runs (8 atoms, 60 k-points): from 10 s (bands at 16 k-points) to 49 s (bands at 128 k-points) on 16 vCPUs (AMD EPYC), summing to 3.3 min.", "Gaussian-process model of a hybrid's correction to the bands, 4 runs: 4 to 5 s each on 4 vCPUs (AMD EPYC), summing to 17 s.", "HSE06+SOC single point with band energies, 3 runs (8 atoms, 42 k-points, light settings): from 1.8 min (bands at 19 k-points) to 2.9 min (bands at 24 k-points) on 16 vCPUs (AMD EPYC), summing to 7.0 min.", "BoltzTraP2, band interpolation and Boltzmann transport (8 atoms, 16 bands, 511 irreducible k-points): 14 s on 4 vCPUs (AMD EPYC).", "BoltzTraP2, band interpolation and search for valleys (8 atoms, 16 bands, 511 irreducible k-points): 10 s on 4 vCPUs (AMD EPYC).", "Together these used 2.8 vCPU-hours."]}}